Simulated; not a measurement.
{"material": "amorphous Ti₀.₈Zn₀.₂O₁.₈ on monolayer WS₂", "family": "amorphous insulators on monolayer channels", "design": {"channel": "WS2", "host": "Ti", "guest": "Zn", "share": 0.2, "nitrogen": 0}, "what": "one periodic stack of amorphous Ti₀.₈Zn₀.₂O₁.₈ and monolayer WS₂, with two interfaces", "formula": "Ti36W12Zn9H8O85S24", "method": "A stack is periodic, with one perfect trigonal prismatic sheet of 12 formula units between the two faces of a film of the insulator. The film was melted and quenched alone by the learned potential PET-MAD, with every mass set to 25 u, and four hydrogens on each face, which extra anions balance (two H₂O in an oxide). Restraints kept it within 21 Å, the anions apart, and each hydrogen on an anion near its face. That potential, with D3's dispersion, laid the sheet on the film and set the stack's height. Then r²SCAN+rVV10 relaxed its atoms for up to about eight steps at Γ, and r²SCAN at one other k-point lined up the sheet and the film's middle by the potentials at their atoms. The insulator's edges are medians over 6 cells of the glass alone, which PET-MAD quenched and r²SCAN relaxed. They are from PBE0 with 1/ε∞ of exact exchange, in one snapshot of PET-MAD's zero-point and 300 K vibrations. The sheet is cut from the 2H crystal, as r²SCAN+rVV10 relaxes that. Its edges are the free sheet's in HSE06, each moved as spin–orbit coupling moves r²SCAN's. The code is our DFT code, but for the crystal, the spin–orbit shifts and the glass's ε∞, which are VASP's.", "check_against_measurements": {"summary": "This method failed its check, against 20 barriers for holes by photoemission on MoS₂ and WS₂ of one or more layers. A change of insulator was 1.31 eV off (root mean square), where 0.5 was allowed and predicting no change gives 1.28. The values were 1.0 eV off, and the worst, one each of TiO₂ and ZnO, 2.5 eV. Three changes of channel on silica were 0.95 eV off, against 0.57. Six conduction edges by internal photoemission were from 0.4 eV too low to 1.4 eV too high. These figures are from before hydrogen was tethered to the anions in the melt. The channel's gap, which the barrier for electrons subtracts, is unchecked, as are the density, the permittivity and the bonds.", "properties": {}}, "caveats": ["The barriers rest on the dipoles of the film's faces, which the potential and the assumed amount of hydrogen set, and the standard errors leave that out. The potential feels no long-range field, and nothing keeps a film unpolarised. So a stack's barriers are for the film's middle, between faces whose own can differ by 2 eV. An insulator that is grown on a sheet may meet it quite differently, and its screening of the sheet's gap isn't included.", "A stack has a gap if r²SCAN gives it over 0.3 eV at its one k-point. The others are averaged in, and the mean is unsound if they are the majority.", "By our own rule, a cell is partly crystallised if its cations' strongest Bragg peak is over half a perfect crystal's. Glassy ones have 0.15 to 0.4 of it, and some lie between.", "The hybrid's gaps of these glasses can miss those of real films by about 2 eV either way. Silica's is 9.9 eV against a measured 8.9 (Afanas'ev and Stesmans, 2000).", "The quick quench leaves defects in some films, such as molecules of water, or silicon with under four anions."], "this_stack": {"electron_barrier_ev": 0.316, "hole_barrier_ev": 2.258, "r2scan_gap_at_one_k_point_ev": 1.808}, "mean_of_all_stacks": {"electron_barrier_ev": 0.301, "hole_barrier_ev": 2.275, "percent_with_a_gap": 100.0}, "partly_crystallised": false, "strongest_bragg_peak_of_the_cations": 0.204, "closest_pair_across_without_hydrogen": {"atoms": "S–Zn", "angstrom": 2.57}, "hydrogens_on_no_anion": 0, "oxygens_with_two_or_more_hydrogens": 2, "quench_ps": 15.3, "structure_from_learned_potential": {"lattice_angstrom": [[10.97, 0.0, 0.0], [-5.485, 9.5, 0.0], [0.0, 0.0, 25.162]], "sites_fractional": [["W", 0.1602, 0.6585, 0.0548], ["S", 0.8282, 0.3248, 0.9923], ["S", 0.8258, 0.3233, 0.117], ["W", 0.3276, 0.9909, 0.0547], ["S", 0.9942, 0.6584, 0.9927], ["S", 0.9939, 0.6584, 0.1171], ["W", 0.1618, 0.1585, 0.0552], ["S", 0.8288, 0.825, 0.9927], ["S", 0.8273, 0.8243, 0.1164], ["W", 0.3286, 0.4913, 0.0557], ["S", 0.9954, 0.1581, 0.9928], ["S", 0.994, 0.1574, 0.1171], ["W", 0.4941, 0.8242, 0.0544], ["S", 0.1616, 0.491, 0.9934], ["S", 0.1591, 0.4909, 0.1165], ["W", 0.4951, 0.3251, 0.0546], ["S", 0.1614, 0.9918, 0.9931], ["S", 0.162, 0.9918, 0.1172], ["W", 0.6618, 0.6577, 0.0543], ["S", 0.328, 0.3257, 0.9931], ["S", 0.329, 0.3248, 0.1173], ["W", 0.8286, 0.9915, 0.0545], ["S", 0.4934, 0.6569, 0.9932], ["S", 0.4972, 0.6599, 0.1164], ["W", 0.661, 0.1585, 0.054], ["S", 0.3273, 0.8242, 0.9924], ["S", 0.3281, 0.8241, 0.1163], ["W", 0.8276, 0.4908, 0.0548], ["S", 0.4935, 0.1576, 0.9922], ["S", 0.4942, 0.1573, 0.1162], ["W", 0.995, 0.825, 0.0549], ["S", 0.6614, 0.4916, 0.9923], ["S", 0.6613, 0.4918, 0.1168], ["W", 0.9926, 0.3232, 0.055], ["S", 0.6614, 0.9906, 0.9922], ["S", 0.6613, 0.9927, 0.1154], ["Ti", 0.6816, 0.9559, 0.6055], ["O", 0.2621, 0.3572, 0.3031], ["O", 0.6272, 0.3444, 0.421], ["Ti", 0.071, 0.6365, 0.3021], ["O", 0.8424, 0.5504, 0.451], ["O", 0.0471, 0.0587, 0.3094], ["O", 0.8443, 0.5877, 0.7332], ["O", 0.2877, 0.8346, 0.6786], ["Ti", 0.1464, 0.6401, 0.678], ["Ti", 0.2322, 0.1329, 0.5705], ["O", 0.9099, 0.7172, 0.5883], ["O", 0.0752, 0.4778, 0.5481], ["Ti", 0.5326, 0.1903, 0.5917], ["Ti", 0.9742, 0.4783, 0.4754], ["O", 0.761, 0.3783, 0.3143], ["O", 0.779, 0.8688, 0.6328], ["O", 0.5376, 0.4466, 0.2494], ["Zn", 0.7648, 0.7, 0.6751], ["Ti", 0.8494, 0.0178, 0.3048], ["O", 0.4921, 0.8084, 0.6305], ["Ti", 0.9076, 0.227, 0.4157], ["Ti", 0.3624, 0.8908, 0.6081], ["Zn", 0.8764, 0.3019, 0.2873], ["O", 0.6948, 0.9242, 0.3527], ["O", 0.198, 0.7002, 0.5988], ["O", 0.0665, 0.6785, 0.5096], ["O", 0.3304, 0.3711, 0.7342], ["O", 0.4988, 0.9994, 0.3216], ["O", 0.4262, 0.279, 0.5829], ["O", 0.8354, 0.4505, 0.5373], ["O", 0.7696, 0.1078, 0.2689], ["O", 0.6999, 0.0413, 0.6766], ["Zn", 0.0263, 0.8661, 0.3294], ["O", 0.3683, 0.838, 0.5221], ["Ti", 0.8957, 0.2074, 0.6706], ["O", 0.6176, 0.7205, 0.7108], ["O", 0.8274, 0.8204, 0.3155], ["O", 0.4373, 0.8038, 0.4064], ["O", 0.2173, 0.6269, 0.3315], ["O", 0.1673, 0.2734, 0.5394], ["O", 0.6246, 0.5238, 0.525], ["O", 0.4222, 0.759, 0.7526], ["Ti", 0.7691, 0.4459, 0.6851], ["Ti", 0.4331, 0.2101, 0.4079], ["O", 0.5938, 0.3138, 0.7239], ["O", 0.8991, 0.0437, 0.4349], ["O", 0.1261, 0.2627, 0.4266], ["Ti", 0.6692, 0.7209, 0.3551], ["O", 0.0111, 0.4809, 0.2531], ["O", 0.82, 0.2943, 0.7109], ["Zn", 0.7289, 0.6602, 0.8385], ["Ti", 0.2967, 0.3958, 0.4678], ["O", 0.5872, 0.5077, 0.7998], ["Ti", 0.7534, 0.8905, 0.47], ["O", 0.9584, 0.6352, 0.3543], ["O", 0.0463, 0.0084, 0.5929], ["Zn", 0.7862, 0.93, 0.7217], ["O", 0.9671, 0.2168, 0.3418], ["O", 0.12, 0.0137, 0.8701], ["Ti", 0.2571, 0.3723, 0.6702], ["O", 0.6856, 0.5208, 0.6444], ["O", 0.3072, 0.0106, 0.5781], ["O", 0.503, 0.0339, 0.7542], ["Zn", 0.5365, 0.4856, 0.5928], ["O", 0.2352, 0.1379, 0.3891], ["O", 0.4493, 0.0553, 0.4298], ["O", 0.9147, 0.8739, 0.4972], ["O", 0.9226, 0.7581, 0.8223], ["O", 0.8523, 0.1409, 0.5939], ["O", 0.1175, 0.8041, 0.2771], ["O", 0.4158, 0.5173, 0.6396], ["O", 0.6765, 0.7402, 0.4292], ["O", 0.9612, 0.1211, 0.7123], ["Ti", 0.0824, 0.0483, 0.4438], ["O", 0.3646, 0.9295, 0.227], ["O", 0.9395, 0.4113, 0.4062], ["O", 0.5023, 0.6517, 0.3192], ["O", 0.1669, 0.9705, 0.755], ["O", 0.9253, 0.8549, 0.7124], ["O", 0.3881, 0.2127, 0.8162], ["O", 0.8339, 0.9415, 0.228], ["Zn", 0.9766, 0.7506, 0.4614], ["O", 0.3577, 0.5038, 0.4088], ["Ti", 0.5405, 0.0163, 0.2518], ["O", 0.6881, 0.2907, 0.6282], ["O", 0.6344, 0.9784, 0.4678], ["Ti", 0.2504, 0.6449, 0.5233], ["Ti", 0.6721, 0.4146, 0.4939], ["Ti", 0.0202, 0.2887, 0.5603], ["O", 0.3459, 0.5537, 0.5167], ["Ti", 0.4172, 0.5058, 0.2724], ["Ti", 0.8848, 0.8644, 0.5724], ["Ti", 0.3345, 0.8585, 0.7575], ["O", 0.464, 0.0697, 0.6537], ["O", 0.1222, 0.6965, 0.7462], ["Ti", 0.1492, 0.2217, 0.3473], ["O", 0.5795, 0.8755, 0.2247], ["Ti", 0.5862, 0.3268, 0.2823], ["O", 0.7151, 0.8758, 0.5432], ["Ti", 0.9884, 0.7624, 0.7591], ["O", 0.4654, 0.2445, 0.3366], ["O", 0.1769, 0.5833, 0.4517], ["O", 0.7314, 0.1588, 0.3944], ["Zn", 0.0935, 0.046, 0.6957], ["O", 0.2252, 0.1982, 0.6492], ["Ti", 0.9762, 0.5991, 0.5758], ["Ti", 0.5088, 0.0151, 0.4958], ["O", 0.2404, 0.5498, 0.6916], ["Ti", 0.4755, 0.3552, 0.7678], ["Ti", 0.5728, 0.9839, 0.3823], ["Ti", 0.3038, 0.6322, 0.3931], ["Ti", 0.7839, 0.4839, 0.377], ["O", 0.2989, 0.896, 0.8252], ["Ti", 0.4535, 0.6839, 0.6866], ["O", 0.963, 0.5367, 0.6488], ["O", 0.1923, 0.0714, 0.4991], ["Ti", 0.6064, 0.1483, 0.7028], ["O", 0.9251, 0.2815, 0.4901], ["O", 0.5856, 0.203, 0.2363], ["O", 0.4053, 0.3197, 0.4629], ["O", 0.6865, 0.8941, 0.7924], ["O", 0.0441, 0.8891, 0.4073], ["Ti", 0.2484, 0.0321, 0.8207], ["Zn", 0.1626, 0.5073, 0.2125], ["O", 0.5592, 0.0211, 0.5731], ["O", 0.0705, 0.3307, 0.6359], ["O", 0.3486, 0.5621, 0.2201], ["O", 0.5795, 0.2141, 0.5163], ["O", 0.6794, 0.5553, 0.3543], ["O", 0.6535, 0.6878, 0.8993], ["H", 0.4996, 0.7837, 0.2169], ["H", 0.8444, 0.8594, 0.2302], ["H", 0.2726, 0.8932, 0.245], ["H", 0.7285, 0.9062, 0.2211], ["H", 0.6981, 0.9676, 0.8164], ["H", 0.5572, 0.6132, 0.8997], ["H", 0.5845, 0.8392, 0.7831], ["H", 0.0335, 0.923, 0.8683]]}, "structure_after_r2scan": {"lattice_angstrom": [[10.97, 0.0, 0.0], [-5.485, 9.5, 0.0], [0.0, 0.0, 25.162]], "sites_fractional": [["W", 0.1775, 0.6241, 0.0512], ["S", 0.8448, 0.2903, 0.9882], ["S", 0.8423, 0.2888, 0.1134], ["W", 0.3443, 0.956, 0.051], ["S", 0.0116, 0.6236, 0.9885], ["S", 0.0105, 0.6236, 0.1136], ["W", 0.1779, 0.1235, 0.0512], ["S", 0.8455, 0.7896, 0.9878], ["S", 0.8444, 0.7902, 0.1127], ["W", 0.345, 0.4566, 0.0523], ["S", 0.0122, 0.1243, 0.9882], ["S", 0.01, 0.1217, 0.1133], ["W", 0.5114, 0.7898, 0.0504], ["S", 0.1781, 0.4564, 0.9898], ["S", 0.1739, 0.4555, 0.1139], ["W", 0.5109, 0.2899, 0.0511], ["S", 0.1783, 0.9569, 0.9888], ["S", 0.1781, 0.9566, 0.1136], ["W", 0.6784, 0.6234, 0.0504], ["S", 0.3445, 0.2911, 0.9891], ["S", 0.3447, 0.289, 0.1141], ["W", 0.8451, 0.9566, 0.0499], ["S", 0.5094, 0.6211, 0.9889], ["S", 0.5142, 0.6252, 0.1132], ["W", 0.6776, 0.1233, 0.0501], ["S", 0.3437, 0.7894, 0.9884], ["S", 0.3457, 0.7901, 0.1133], ["W", 0.8445, 0.4565, 0.0509], ["S", 0.5099, 0.1231, 0.9883], ["S", 0.5113, 0.1224, 0.1128], ["W", 0.0115, 0.7902, 0.051], ["S", 0.6776, 0.4559, 0.9883], ["S", 0.6781, 0.4569, 0.1132], ["W", 0.0091, 0.2884, 0.0512], ["S", 0.6777, 0.9564, 0.9875], ["S", 0.6794, 0.9575, 0.1116], ["Ti", 0.6777, 0.9659, 0.6082], ["O", 0.2569, 0.3637, 0.3007], ["O", 0.6255, 0.3515, 0.4227], ["Ti", 0.0614, 0.637, 0.3016], ["O", 0.8415, 0.5592, 0.4519], ["O", 0.0421, 0.0642, 0.31], ["O", 0.8369, 0.5978, 0.7353], ["O", 0.2737, 0.8468, 0.6793], ["Ti", 0.1431, 0.65, 0.6798], ["Ti", 0.2262, 0.1409, 0.5723], ["O", 0.9092, 0.727, 0.5894], ["O", 0.0716, 0.4856, 0.5496], ["Ti", 0.528, 0.1985, 0.5926], ["Ti", 0.9708, 0.4845, 0.4769], ["O", 0.7628, 0.3897, 0.3136], ["O", 0.7688, 0.8713, 0.634], ["O", 0.5376, 0.4549, 0.2496], ["Zn", 0.7554, 0.7122, 0.6796], ["Ti", 0.844, 0.0202, 0.3046], ["O", 0.4874, 0.8208, 0.6347], ["Ti", 0.9038, 0.234, 0.416], ["Ti", 0.3572, 0.8995, 0.6101], ["Zn", 0.8711, 0.3053, 0.2859], ["O", 0.6902, 0.929, 0.3526], ["O", 0.197, 0.707, 0.6001], ["O", 0.0648, 0.6867, 0.5112], ["O", 0.3319, 0.3832, 0.7364], ["O", 0.4923, 0.0033, 0.3209], ["O", 0.4202, 0.2865, 0.5836], ["O", 0.8332, 0.4582, 0.5386], ["O", 0.7652, 0.1112, 0.2696], ["O", 0.6974, 0.0521, 0.6794], ["Zn", 0.023, 0.8704, 0.3303], ["O", 0.3641, 0.8469, 0.5222], ["Ti", 0.8938, 0.2179, 0.6729], ["O", 0.6143, 0.7355, 0.7183], ["O", 0.8247, 0.8252, 0.3171], ["O", 0.432, 0.8091, 0.4051], ["O", 0.2088, 0.63, 0.3316], ["O", 0.1631, 0.2821, 0.5407], ["O", 0.622, 0.531, 0.527], ["O", 0.4117, 0.7742, 0.7531], ["Ti", 0.7643, 0.4561, 0.6868], ["Ti", 0.4311, 0.2191, 0.408], ["O", 0.5901, 0.3246, 0.7259], ["O", 0.8963, 0.0503, 0.4359], ["O", 0.122, 0.2696, 0.4263], ["Ti", 0.6648, 0.7262, 0.3561], ["O", 0.0102, 0.4825, 0.252], ["O", 0.8153, 0.3064, 0.7112], ["Zn", 0.725, 0.6714, 0.8383], ["Ti", 0.2917, 0.4048, 0.4674], ["O", 0.5835, 0.5087, 0.8068], ["Ti", 0.7506, 0.8975, 0.471], ["O", 0.9553, 0.6421, 0.3556], ["O", 0.0385, 0.0185, 0.5941], ["Zn", 0.7865, 0.9458, 0.7307], ["O", 0.9638, 0.2235, 0.3423], ["O", 0.1055, 0.026, 0.8695], ["Ti", 0.2572, 0.3846, 0.6726], ["O", 0.6828, 0.5352, 0.6469], ["O", 0.2995, 0.0176, 0.5801], ["O", 0.4892, 0.0459, 0.7547], ["Zn", 0.5326, 0.4927, 0.595], ["O", 0.2336, 0.1479, 0.3885], ["O", 0.4468, 0.0635, 0.4299], ["O", 0.9057, 0.8748, 0.4986], ["O", 0.9212, 0.762, 0.8253], ["O", 0.848, 0.1515, 0.597], ["O", 0.1109, 0.8058, 0.2773], ["O", 0.4147, 0.5287, 0.6421], ["O", 0.6703, 0.7462, 0.4302], ["O", 0.96, 0.1328, 0.715], ["Ti", 0.0815, 0.0588, 0.4435], ["O", 0.3532, 0.9351, 0.2261], ["O", 0.9344, 0.4176, 0.4071], ["O", 0.5018, 0.657, 0.3175], ["O", 0.1666, 0.9761, 0.7554], ["O", 0.9193, 0.8674, 0.7169], ["O", 0.3816, 0.2179, 0.8179], ["O", 0.819, 0.9364, 0.2284], ["Zn", 0.9767, 0.7605, 0.463], ["O", 0.3505, 0.5114, 0.4074], ["Ti", 0.5287, 0.0194, 0.2506], ["O", 0.6815, 0.3054, 0.6287], ["O", 0.6286, 0.9835, 0.467], ["Ti", 0.2466, 0.6545, 0.5253], ["Ti", 0.6708, 0.4233, 0.4954], ["Ti", 0.0166, 0.2973, 0.5623], ["O", 0.3401, 0.5611, 0.5167], ["Ti", 0.4153, 0.5126, 0.2709], ["Ti", 0.8783, 0.8717, 0.5738], ["Ti", 0.3209, 0.8713, 0.7594], ["O", 0.4631, 0.0784, 0.6543], ["O", 0.1159, 0.7034, 0.7483], ["Ti", 0.1454, 0.2298, 0.3465], ["O", 0.5696, 0.8814, 0.2231], ["Ti", 0.5863, 0.3351, 0.282], ["O", 0.7157, 0.8939, 0.5445], ["Ti", 0.9828, 0.7692, 0.7612], ["O", 0.4672, 0.2535, 0.3369], ["O", 0.1707, 0.5889, 0.4531], ["O", 0.7279, 0.1646, 0.3939], ["Zn", 0.0888, 0.0544, 0.697], ["O", 0.221, 0.2079, 0.651], ["Ti", 0.9736, 0.6076, 0.5773], ["Ti", 0.5061, 0.0228, 0.4963], ["O", 0.2386, 0.5603, 0.6937], ["Ti", 0.4725, 0.3625, 0.771], ["Ti", 0.5681, 0.9894, 0.3818], ["Ti", 0.2939, 0.6381, 0.394], ["Ti", 0.7814, 0.4898, 0.3783], ["O", 0.2881, 0.9049, 0.8283], ["Ti", 0.4511, 0.6972, 0.6913], ["O", 0.9604, 0.5491, 0.6508], ["O", 0.1852, 0.0787, 0.5003], ["Ti", 0.6014, 0.1571, 0.7049], ["O", 0.9236, 0.2893, 0.491], ["O", 0.5833, 0.209, 0.2367], ["O", 0.4005, 0.3291, 0.4622], ["O", 0.6846, 0.9429, 0.7961], ["O", 0.0431, 0.898, 0.408], ["Ti", 0.2382, 0.0402, 0.8229], ["Zn", 0.1635, 0.5079, 0.2129], ["O", 0.5545, 0.0289, 0.5738], ["O", 0.0678, 0.3404, 0.6378], ["O", 0.3525, 0.5752, 0.2179], ["O", 0.5751, 0.2223, 0.5172], ["O", 0.6758, 0.5612, 0.3562], ["O", 0.669, 0.7734, 0.8805], ["H", 0.4907, 0.7886, 0.2151], ["H", 0.8242, 0.851, 0.2301], ["H", 0.2609, 0.8952, 0.2443], ["H", 0.7147, 0.9075, 0.2209], ["H", 0.6993, 0.9186, 0.832], ["H", 0.5723, 0.7085, 0.8897], ["H", 0.5852, 0.8779, 0.7871], ["H", 0.0208, 0.9341, 0.8703]]}, "definitions": "The barrier for holes is the channel's valence edge less the insulator's, and that for electrons is the insulator's conduction edge less the channel's. By our own rule, the glass's valence edge passes over one filled level for every 20 anions, which in oxides usually puts it 0.2 to 0.7 eV under the highest, and with nitrogen can put it further. Its conduction edge passes over up to as many empty levels that are spread over fewer than ten atoms.", "run_times": ["r²SCAN and HSE06 on the channel in our DFT code, 2 runs (3 to 12 atoms): 22 to 28 s each on 16 vCPUs (AMD EPYC, Intel Xeon).", "melt, quench and vibrations of the glass with PET-MAD, 6 runs (112 atoms): 2,624 to 3,456 s each on 4 vCPUs (AMD EPYC).", "r²SCAN relaxation of the glass in our DFT code, 6 runs (112 atoms): 181 to 658 s each on 16 vCPUs (AMD EPYC, Intel Xeon).", "levels of the glass in our DFT code, once with HSE06 and twice with dielectric-dependent PBE0, 6 runs (112 atoms): 344 to 886 s each on 16 vCPUs (AMD EPYC, Intel Xeon).", "melt and quench of the film with PET-MAD, 16 runs (138 atoms): 922 to 3,727 s each on 4 vCPUs (AMD EPYC, Intel Xeon).", "relaxation of the sheet on the film with PET-MAD and D3, 16 runs (174 atoms): 472 to 1,337 s each on 4 vCPUs (AMD EPYC).", "r²SCAN+rVV10 relaxation of the stack in our DFT code, 15 runs (174 atoms): 68 to 162 s each on 16 vCPUs (AMD EPYC, Intel Xeon).", "r²SCAN+rVV10 relaxation of the stack in our DFT code, with no result as it stopped with an error, 2 runs: 133 to 184 s each on 16 vCPUs (AMD EPYC)."]}